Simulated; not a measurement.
{"formula": "Hg2P2Se6", "space_group": "C2/c", "property": "orbital make-up of the electronic states", "method": {"name": "r²SCAN+rVV10, with Löwdin's projections of the states", "program": "our DFT code", "known_error": "In our tests on 61 crystals, our DFT code and VASP agreed within 0.05 eV on a centre and 1 point on a share nine times in ten, but another choice of orbitals often changes a share by 10 to 60% of itself, and typically moves a centre by 0.1 eV, or by 0.3 for an early metal's d and 0.7 for a metal's p."}, "notes": ["Our DFT code projects the states on free atoms' orbitals, made orthogonal by Löwdin's method, and our own script averages over energy, so counts and shares are approximate.", "A shell's centre is the mean energy of the middle 80% of its filled states, over all its element's atoms, and its marks are the means around their 10% and 90% points. Its count includes its share of the bonds, so a formally empty shell has one too.", "Energies are from the valence-band top, and states are counted down to −17 eV. A shell may have gaps between its marks, so its centre is a mean and needn't be a level. Weight in a distant band can pull a mark far out, and the centre too.", "The shares of the highest filled and the lowest empty state are means over any states that are degenerate with them. Those within 0.3 eV can differ, since a flatter band nearby can outweigh that state.", "These states are calculated without spin–orbit coupling, which would split Hg 5d and Se 4p.", "The remaining notes are on the crystal's structure and ground state.", "The gap in r²SCAN+rVV10 is typically 20 to 30% too narrow, by our tests."], "caution": "Some of these results are doubtful; see the notes after them.", "values": {"filled_shells": {"Hg 5d": {"electrons_per_atom": 10.0, "centre_eV": -6.47, "lower_mark_eV": -6.8, "upper_mark_eV": -5.4}, "P 3p": {"electrons_per_atom": 3.0, "centre_eV": null, "lower_mark_eV": null, "upper_mark_eV": -2.6}, "Se 4p": {"electrons_per_atom": 4.5, "centre_eV": -2.4, "lower_mark_eV": -6.2, "upper_mark_eV": -0.4}}, "shares_within_0.3_eV_of_the_valence_band_top_percent": {"Se 4p": 91, "Hg 5d": 4, "P 3p": 1, "the rest": 4}, "shares_within_0.3_eV_of_the_conduction_band_bottom_percent": {"Se 4p": 40, "P 3p": 5, "Hg 5d": 1, "the rest": 54}, "shares_of_the_highest_filled_state_percent": {"Se 4p": 92, "Hg 5d": 3, "the rest": 4}, "shares_of_the_lowest_empty_state_percent": {"Se 4p": 38, "P 3p": 4, "Hg 5d": 1, "the rest": 56}}, "structure": {"cell": {"a": 6.572, "b": 11.445, "c": 13.691, "beta": 98.28}, "sites": [["Hg", "8f", 0.1765, 0.0918, 0.4393], ["P", "8f", 0.206, 0.2339, 0.9168], ["Se", "8f", 0.1188, 0.4186, 0.1227], ["Se", "8f", 0.1279, 0.1996, 0.6124], ["Se", "8f", 0.2142, 0.1096, 0.1583]], "relaxed_in": "r²SCAN+rVV10", "starting_structure": "a measured one from the Crystallography Open Database"}, "ground_state": {"method": "r²SCAN+rVV10", "program": "our DFT code", "energy_above_hull_meV_per_atom": 0, "magnetic_order": "none"}, "notes_on_the_results": {"notes": ["Part of P 3p lies far down, among the s bands, which pull its lower mark down to −13.2 eV, and can pull its centre too, which comes out at −6.38 eV, so neither is given as a value.", "The rest of the states lies in shells that aren't named, such as most elements' outer s, or in no orbital, as between the atoms. At the conduction-band bottom it is so large that the named shells are a poor description. Most metals' empty p shells aren't projected on, so their neighbours' counts and shares take in part of that weight."]}, "run_times": {"this_property": ["Our DFT code, r²SCAN+rVV10 single point with density of states (20 atoms, 75 k-points, 400-point k-mesh for the density of states): 70 s on 16 vCPUs (AMD EPYC)."]}}